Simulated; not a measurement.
{"formula": "Yb(CO3)F", "space_group": "P-62m", "property": "a calculation that gave no result", "of": {"calculation": "a core-hole calculation", "settings": {"element": "O"}}, "method": {"name": "a core-hole calculation in r²SCAN, for the crystal as relaxed in r²SCAN", "program": "VASP 6.6.1"}, "notes": ["The remaining notes are on the crystal's structure and ground state.", "r²SCAN binds trivalent Yb too weakly, by about 0.6 eV for each Yb atom beyond its usual error, and divalent YbCl₂ by 0.4, in our tests against measurement. It also puts Yb's filled 4f levels too high, which narrows the gap of a compound of divalent Yb or closes it.", "r²SCAN can give a metal moments that are too large, or that the real one lacks, and can choose the wrong order."], "caution": "The crystal's structure or ground state is in some doubt; see the notes after the results.", "structure": {"cell": {"a": 6.815, "c": 4.737}, "sites": [["Yb", "3f", 0.3216, 0, 0], ["C", "3g", 0.605, 0, 0.5], ["O", "3g", 0.4169, 0, 0.5], ["O", "6i", 0.6942, 0, 0.2638], ["F", "1a", 0, 0, 0], ["F", "2c", "1/3", "2/3", 0]], "relaxed_in": "r²SCAN", "starting_structure": "a guess, made by putting other elements into another crystal's structure, and relaxing or resizing it with learned potentials"}, "ground_state": {"method": "r²SCAN", "program": "our DFT code", "energy_above_hull_meV_per_atom": 0, "magnetic_order": "ferrimagnetic", "kind_of_order_is_decided_in_this_method": false}, "notes_on_the_results": {"notes": ["It was stopped before it finished.", "The remaining notes are on the crystal's structure and ground state.", "The magnetic order is undecided, since the lowest states are too close to rank with confidence.", "A distortion to a lower symmetry shifts atoms by up to 0.05 Å, which is averaged out in the structure that is given.", "With an open 4f shell on Yb, the crystal may really have a gap: in our tests r²SCAN left none in NaYbS₂, to which HSE06 gave 2.2 eV."]}, "run_times": {"this_calculation": ["VASP, r²SCAN ground state with its core levels, unfinished (36 atoms, 240 k-points, spin-polarised): 16 h on 16 vCPUs (AMD EPYC)."]}}